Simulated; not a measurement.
{"formula": "C10H10CdCl4N2", "space_group": "C2/c", "property": "spin–orbit splittings at the band edges", "method": {"name": "r²SCAN with spin–orbit coupling", "program": "dft", "known_error": "In our tests on 11 semiconductors with no atom heavier than tellurium, r²SCAN's split-off energies were typically 5% under the measured ones (in Carrier and Wei, arXiv:cond-mat/0403409), while its gaps are usually too narrow, and its spin splittings have had only one test against measurement (Sakano et al., arXiv:1205.3005)."}, "notes": ["The bands, and so the gap, were made self-consistent with spin–orbit coupling, with no atom moved.", "The crystal has an inversion, which with time reversal keeps every level twofold, so no band's spins are split.", "Coordinates of k are in the reciprocal axes of the conventional cell.", "The remaining notes are on the crystal's structure and ground state.", "The gap in r²SCAN+rVV10 is typically 20 to 30% too narrow, by our tests."], "values": {"r²SCAN_gap_without_the_coupling_eV": 2.11, "r²SCAN_gap_with_the_coupling_eV": 2.1, "valence_top_at": "near k = (0.04, 0.46, 0)", "conduction_bottom_at": "near k = (0.96, 0.04, −0.29)", "valence_spin_splitting_meV": 0, "valence_spin_splitting_coefficient_α_eV_Å": 0, "conduction_spin_splitting_meV": 0, "conduction_spin_splitting_coefficient_α_eV_Å": 0}, "structure": {"cell": {"a": 15.44, "b": 12.705, "c": 6.924, "beta": 114.17}, "sites": [["N", "8f", 0.2287, 0.0864, 0.1436], ["H", "8f", 0.0485, 0.2494, 0.9065], ["H", "8f", 0.0755, 0.0857, 0.3244], ["H", "8f", 0.2131, 0.2446, 0.1868], ["H", "8f", 0.2031, 0.411, 0.74], ["H", "8f", 0.2399, 0.0732, 0.6016], ["Cd", "4e", 0, 0.4162, 0.25], ["C", "8f", 0.0481, 0.0825, 0.8351], ["C", "8f", 0.0875, 0.1762, 0.94], ["C", "8f", 0.1021, 0.0098, 0.3954], ["C", "8f", 0.1785, 0.1759, 0.0959], ["C", "8f", 0.1933, 0.0056, 0.5496], ["Cl", "8f", 0.1053, 0.4389, 0.0258], ["Cl", "8f", 0.1153, 0.2768, 0.4924]], "relaxed_in": "r²SCAN+rVV10", "starting_structure": "a measured one from the Crystallography Open Database"}, "ground_state": {"method": "r²SCAN+rVV10", "program": "dft", "energy_above_hull_meV_per_atom": 182, "magnetic_order": "none"}, "notes_on_the_results": {"notes": ["Without the coupling, neither edge is a threefold level that lies clear of the other bands, so no split-off energy is given."]}, "run_times": {"this_property": ["r²SCAN single point, 2 runs (54 atoms): 9 s (18 k-points) and 17 s (75 k-points) on 16 vCPUs (AMD EPYC).", "r²SCAN single point with band energies, 3 runs (54 atoms, 18 k-points): from 11 s (bands at 15 k-points) to 19 s (bands at 52 k-points) on 16 vCPUs (AMD EPYC), summing to 42 s.", "r²SCAN+SOC single point with band energies (54 atoms, 18 k-points, with a search for the band edges over many further k-points): 36 s on 16 vCPUs (AMD EPYC).", "Together these used 28 vCPU-minutes."]}}